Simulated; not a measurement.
{"formula": "KAuAmSe3", "space_group": "Cmcm", "property": "altermagnetism and spin splitting", "method": {"name": "r²SCAN+rVV10", "program": "dft", "known_error": "Its classing of a given order agreed with a second analysis for all 137 antiferromagnets in our tests, so it is as sure as the calculated order and structure."}, "notes": ["These values belong to the calculated collinear order, which may well not be the real one, and another order would have others.", "The values leave out spin–orbit coupling.", "The remaining notes are on the crystal's structure and ground state.", "Nearly all the compounds of Am from which the hull is built are copies of like elements' compounds, so a missing competing phase is likelier than usual.", "A partly filled 5f shell has several states in r²SCAN, and a calculation can end in one that is up to 0.1 eV per atom above the lowest, with another gap and another ranking of the magnetic orders. In our tests against measurement, r²SCAN bound trivalent americium too weakly, by about 0.8 eV for each Am atom, and tetravalent by 0.4. So it can make americium divalent where it really isn't.", "The moments on americium are the spins alone, without the orbital moment. In trivalent americium, the usual kind, the orbital moment cancels the spin, so americium may really have no moment.", "r²SCAN puts the filled 5f levels of americium too high and the empty ones too low, which can close a gap.", "r²SCAN+rVV10 can give a metal moments that are too large, or that the real one lacks, and can choose the wrong order."], "values": {"is_altermagnet": false, "largest_spin_moment_within_a_sphere_μB": 5.81, "best_other_order_less_best_altermagnet_meV_per_magnetic_atom": -89}, "structure": {"cell": {"a": 4.175, "b": 14.359, "c": 10.705}, "sites": [["K", "4c", 0, 0.2513, 0.25], ["Au", "4c", 0, 0.5469, 0.25], ["Am", "4a", 0, 0, 0], ["Se", "4c", 0, 0.929, 0.25], ["Se", "8f", 0, 0.3656, 0.5452]], "relaxed_in": "r²SCAN+rVV10", "starting_structure": "a guess, made by putting other elements into a known structure and scaling its cell"}, "ground_state": {"method": "r²SCAN+rVV10", "program": "dft", "energy_above_hull_meV_per_atom": 54, "magnetic_order": "antiferromagnetic"}, "notes_on_the_results": {"notes": ["In the calculated order, spins are parallel out to 6.79 Å, and opposed in all of the Am–Am pairs at 7.48 Å and in none at 8.35 Å. The real crystal's pattern can be another.", "It isn't an altermagnet, since a translation takes one spin's atoms to the other's, which makes the two spins' bands the same at every k-point. Of the orders that were searched, the best altermagnet lies 89 meV per Am higher. That compares the best order of each sort on the structure and k-points of the search's rougher runs, and so leaves out what each gains by relaxing."]}}